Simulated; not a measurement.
{"series": "IrF* → Ir* + F* on IrSi(011)", "what_changes": "the layer that covers the face", "about": "These values are gathered from the members' own records, and the series may have further members that aren't given here. A pair of members is compared in the methods that have both. The methods disagree on it if two put it in opposite orders, each by more than any stated margin, and it's otherwise too close to tell if one is within that margin. Signs are counted likewise. A percentage is null where the mean size is within the margin. Agreement between methods doesn't show that they're right.", "quantities": [{"quantity": "the top above the reactants, in eV", "methods_and_checks": ["Plane-wave PAW DFT. rev-vdW-DF2 made the structures and vibrations, from starts that learned potentials proposed, and r²SCAN+rVV10, optB88-vdW and RPBE are single points on those structures. optB88-vdW is close kin to rev-vdW-DF2, so their agreement shows little. RPBE has no dispersion, so it binds large fragments too weakly, to the slab and to each other. A star marks what is adsorbed. Energies are electronic, with no zero-point energy unless they say so. PET-MAD ran with D3 dispersion. A covered cell keeps its whole layer, and no barrier to getting through that is counted. Against 15 barriers of small molecules on Ru, Rh, Ir and NiAl, derived from measurements (three are those of functionals that match molecular beams, one of them RPBE), the mean absolute error was 0.41 eV (46% of the mean size) in rev-vdW-DF2, 0.50 (55%) in r²SCAN+rVV10, 0.35 (39%) in optB88-vdW and 0.16 (18%) in RPBE. On average rev-vdW-DF2 put the 7 from the gas 0.56 eV (77%) too low, the 5 splittings on the surface 0.29 eV (31%) too low and the 3 recombinations 0.28 eV (22%) too high. In rev-vdW-DF2, 29 differences between them of over 0.2 eV (0.87 on average) were 58% off, and 86% had the right sign. So rev-vdW-DF2 missed our pass mark (0.2 eV and 25%, with differences under 50% off and 85% right in sign). RPBE met it. Trends between faces are barely tested. No measured case had a halogen, a precursor or a large ligand, or was on Mo or a silicide. That check is of clean faces. Among spectators only two values were checked, water's binding among O on Ru and CO's barrier to burning among O on Rh (with 0.44 of a layer, against the measured 0.5), and the mean absolute error was 0.18 eV (20% of the mean size) in rev-vdW-DF2, 0.33 (37%) in r²SCAN+rVV10, 0.18 (21%) in optB88-vdW and 0.27 (30%) in RPBE. These are too few for a pass."], "members": [{"member": "none", "note": "The Ir–F distance is already 2.48 Å in the minimum before this saddle, which is past what counts as a bond. ", "r²SCAN+rVV10": 0.41, "optB88-vdW": 0.51, "RPBE": 0.46}, {"member": "F*, 8 in the cell, or 5.1 a nm²", "note": "Its own record lists doubts.", "rev-vdW-DF2": 0.5, "r²SCAN+rVV10": 0.51, "optB88-vdW": 0.47, "RPBE": 0.59}]}]}